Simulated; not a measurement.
{"formula": "Ca5(BO3)3F", "space_group": "Cm", "property": "point defect", "of": {"defect": "O on F's site"}, "method": {"name": "HSE06 supercell at one k-point, with the atoms held where r²SCAN left them after a search in PBEsol, and corrected for its size", "program": "VASP 6.6.1, with our DFT code for the band gap and the permittivities, and pydefect 0.10.1 for the correction", "known_error": "This sort of defect wasn't checked systematically, but donors' levels deeper than 0.1 eV were 0.3 eV from measured ones on average, and anion vacancies' 0.5 eV; it binds localised holes less deeply than our study in r²SCAN, by up to 2 eV in the widest gaps."}, "notes": ["Charges from +1 to −1 were calculated, in a supercell of 72 atoms whose images lie 9.7 Å apart. There, at one mean-value k-point, away from Γ, VASP relaxed ten defect structures with PBEsol, and then, with r²SCAN, the best at each charge that the defect held. A relaxation stops, often at its first step in the second functional, once it is predicted to gain under 4 meV more in the first or 8 meV in the second, and that gain is counted. One that runs out of steps may have up to 50 meV left. The size correction (after Kumagai and Oba) uses a static permittivity of 7.2 to 14.9 by axis.", "Only the nearest neighbours are listed, so longer bonds may be left out.", "The remaining notes are on the crystal's structure and ground state.", "The gap in r²SCAN is typically 20 to 30% too narrow, by our tests."], "caution": "Some of these results are doubtful; see the notes after them.", "structure": {"cell": {"a": 8.122, "b": 16.041, "c": 3.534, "beta": 100.77}, "sites": [["Ca", "2a", 0, 0, 0], ["Ca", "4b", 0.112, 0.3824, 0.2933], ["Ca", "4b", 0.235, 0.1783, 0.6357], ["B", "2a", 0.3542, 0, 0.6758], ["B", "4b", 0.4194, 0.304, 0.0495], ["O", "2a", 0.1822, 0, 0.5869], ["O", "4b", 0.0569, 0.1453, 0.06], ["O", "4b", 0.2639, 0.3272, 0.8476], ["O", "4b", 0.4321, 0.2282, 0.2368], ["O", "4b", 0.4413, 0.0742, 0.7212], ["F", "2a", 0.7952, 0, 0.3928]], "relaxed_in": "r²SCAN", "starting_structure": "a measured one from the Crystallography Open Database"}, "values": {"host_band_gap_eV": 6.04, "stable_charges": [0, -1], "further_charges_may_be_stable": true, "transition_levels": [{"charges": "0/-1", "above_valence_band_eV": 1.13, "below_conduction_band_eV": 4.91}]}, "ground_state": {"method": "r²SCAN", "program": "our DFT code", "energy_above_hull_meV_per_atom": 4, "magnetic_order": "none"}, "notes_on_the_results": {"notes": ["VASP then ran HSE06 on two of the defect's structures and on the perfect cell, with the atoms held. Those are the states that were stable in r²SCAN or might become so, and the hybrid hasn't tested any other charge. The valence-band top is the perfect cell's highest level, moved by r²SCAN's step from its k-point to the true top, and the gap of 6.0 eV is HSE06's by our DFT code.", "As the Fermi level rises through the gap, the defect's charge goes from 0 to −1. (0/−1) lies 1.13 eV above the valence-band top and 4.91 eV below the conduction-band bottom. No positive state was found to be stable in the gap (but no starting structure put a second hole into the first one's distortion).", "Counting from the valence-band top, the study from r²SCAN's energies, in the same gap, has (0/−1) at 1.79 eV. That study's energy at a charge of 0 isn't plain r²SCAN's, whose self-interaction tends to spread a carrier. The trapped hole's energy is taken from its orbital, as calculated in the same structure without that carrier.", "At a charge of −1, it has 4 Ca at 2.23 to 2.31 Å, where F had 4 Ca at 2.36 to 2.46 Å. At a charge of 0, with one unpaired electron and 86% of the atoms' spin on one O, it has 4 Ca at 2.38 to 2.41 Å and 1 O at 2.89 Å, where F had 4 Ca at 2.36 to 2.46 Å.", "With self-interaction taken out, the study in r²SCAN traps a hole 1.79 eV from the valence-band top, at a charge of 0. Methods can differ by half an eV or more on such a carrier, even on one structure.", "HSE06 often makes so wide a gap too narrow, by a few tenths of an eV or, in the widest, by over 2 eV, so levels may lie further from one edge or both than is given, and one just inside the true gap may be missed."]}, "run_times": {"this_property": ["Our DFT code, r²SCAN single point (18 atoms, 48 k-points): 20 s on 4 vCPUs (Intel Xeon).", "Our DFT code, HSE06 single point with band energies (18 atoms, 24 k-points, bands at 1 k-point): 33 s on 16 vCPUs (AMD EPYC).", "Our DFT code, r²SCAN single point with band energies (18 atoms, 81 k-points, bands at 4 k-points): 35 s on 4 vCPUs (Intel Xeon).", "Our DFT code, r²SCAN DFPT Γ-point phonons, permittivity and Born charges with their ground state (18 atoms, 48 k-points, further k-points of its own for the field's response): 5 s on one H100 GPU.", "pydefect, finite-size charge corrections, 17 runs: 2 to 5 s each on 4 vCPUs, summing to 47 s.", "Its runs, timed or not, include those on the perfect crystal, and the semilocal search for the defect's structures."]}}